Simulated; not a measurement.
{"formula": "MnVO4", "space_group": "Imma", "property": "dielectric response", "method": {"name": "r²SCAN+U (U = 1.7 eV on Mn and 1 eV on V) finite displacements for the vibrations and the Born charges, by forces and Berry phases, and HSE06 perturbation theory for the electronic permittivity, at 0 K, in its magnetic order and averaged over that order's domains", "program": "dft", "known_error": "In our tests of this method on magnetic insulators in which HSE06 gave a value, most of them with a U, the electronic permittivity was typically 5% from the measured one (12 crystals, whose mean errors reached 10%), and the static one typically 7% (15, many measured at room temperature, whose mean errors reached 21%)."}, "notes": ["Perturbation theory here doesn't take r²SCAN with spin, so the electronic permittivity is HSE06's, on the same structure.", "The indices and the reflectance, at normal incidence, hold well below the gap and above the vibrations, and the polarisability is by Clausius and Mossotti's relation. A single permittivity is a mean over directions, and the single index and the reflectance follow from the mean electronic permittivity. The principal indices are listed lowest first, and the birefringence is their spread.", "Tensors have x along a and y in the plane of a and b, and a Born tensor is that of the atom at its site's listed position, with a row for each direction of the field. An element's sites are numbered in the structure's order.", "The listed frequencies are harmonic, at Γ and transverse, with each degenerate set given once. Stability away from Γ wasn't calculated.", "The remaining notes are on the crystal's structure and ground state.", "In our tests on oxides, the gap in r²SCAN with a U missed measured ones by 0.5 eV on average, and was about as often too wide as too narrow.", "r²SCAN+U can choose the wrong magnetic order, or give one to a crystal that really has none."], "values": {"static_permittivity": 36.6, "electronic_permittivity": 5.66, "ionic_permittivity": 31.0, "refractive_index": 2.38, "principal_refractive_indices": [1.999, 2.515, 2.582], "birefringence": 0.583, "reflectance_below_the_gap": 0.167, "electronic_polarisability_Å3_per_formula_unit": 9.2, "static_permittivity_tensor": [[75.2, 0, 0], [0, 25.1, 0], [0, 0, 9.55]], "electronic_permittivity_tensor": [[6.67, 0, 0], [0, 6.33, 0], [0, 0, 4.0]], "born_charges_e": [{"site": "Mn", "mean": 3.56, "tensor": [[4.39, 0, -0.72], [0, 3.6, 0], [-0.54, 0, 2.7]]}, {"site": "V", "mean": 5.59, "tensor": [[7.02, 0, 0], [0, 7.38, 0], [0, 0, 2.36]]}, {"site": "O1", "mean": -2.51, "tensor": [[-2.28, 0, 0], [0, -4.36, 0.41], [0, 0.5, -0.89]]}, {"site": "O2", "mean": -2.07, "tensor": [[-3.43, 0, 0.73], [0, -1.13, 0], [0.26, 0, -1.64]]}], "infrared_active_frequencies_cm-1": [82, 191, 204, 219, 264, 315, 328, 394, 411, 423, 559, 599, 669, 734, 885], "permittivity_that_each_adds": [19.3, 0.94, 1.33, 0.83, 0.41, 3.35, 0.29, 1.28, 0.03, 0.03, 0.98, 1.23, 0.11, 0.75, 0.05], "other_optical_frequencies_cm-1": [122, 205, 214, 250, 275, 297, 301, 323, 401, 425, 437, 468, 493, 553, 595, 724, 825, 863], "highest_polar_longitudinal_frequency_cm-1": 911}, "structure": {"cell": {"a": 5.784, "b": 6.201, "c": 7.059}, "sites": [["Mn", "4c", 0.25, 0.25, 0.25], ["V", "4e", 0, 0.25, 0.7086], ["O", "8h", 0, 0.0487, 0.2395], ["O", "8i", 0.2338, 0.25, 0.5681]], "relaxed_in": "r²SCAN+U (U = 1.7 eV on Mn and 1 eV on V)", "starting_structure": "a calculated one from the Materials Project"}, "ground_state": {"method": "r²SCAN+U", "program": "dft", "energy_above_hull_meV_per_atom": 5, "magnetic_order": "antiferromagnetic"}, "notes_on_the_results": {"notes": ["Of the 31.0 that the ions add to the mean permittivity, 19.3 comes from the vibration at 82 cm⁻¹ (kinetic energy 53% Mn, 29% O and 18% V) and 3.35 from that at 315 cm⁻¹ (73% O and 20% V). The polar vibrations' mean frequency, weighted by what each adds and taken over inverse squares, is 101 cm⁻¹.", "The lowest optical vibration's kinetic energy is 53% Mn, 29% O and 18% V, and the highest one's 85% O and 14% V.", "The structure's symmetry forbids piezoelectricity.", "For comparison, the crystal was relaxed again and calculated wholly in PBEsol, with a U of 3.9 eV on Mn and 2.4 eV on V. Its volume there is the same. Its gap on the k-mesh is then 1.48 eV. That gives a mean electronic permittivity of 6.96 and a static one of 56.8, with the lowest vibration at 64 cm⁻¹. That relaxation, and any run in PBEsol with phonons or Berry phases, count in this record's times, but not in its values."]}, "run_times": {"this_property": ["r²SCAN+U finite-difference Γ-point phonons with their ground state (24 atoms, 64 k-points, spin-polarised): 9.7 min on 16 vCPUs (AMD EPYC).", "r²SCAN+U single point with Berry-phase polarisation, 22 runs (24 atoms, 108 k-points, spin-polarised): 15 to 47 s each on 16 vCPUs (AMD EPYC), summing to 14 min.", "HSE06 single point (24 atoms, 18 k-points, spin-polarised): 2.3 min on 16 vCPUs (AMD EPYC).", "HSE06 DFPT permittivity and Born charges with their ground state (24 atoms, 18 k-points, further k-points of its own for the field's response, spin-polarised): 5.5 min on 32 vCPUs (AMD EPYC).", "PBEsol+U single point, 4 runs (24 atoms, spin-polarised): from 10 s (24 k-points, light settings) to 17 s (32 k-points) on 4 vCPUs (AMD EPYC), summing to 50 s.", "PBEsol+U single point (24 atoms, 144 k-points, spin-polarised): 16 s on 16 vCPUs (AMD EPYC).", "PBEsol+U search for the lowest filling of the orbitals, 2 runs (24 atoms, 15 k-points, spin-polarised, light settings): 6 s each on 4 vCPUs (AMD EPYC).", "PBEsol+U relaxation (24 atoms, 32 k-points, spin-polarised, 6 steps): 23 s on 16 vCPUs (AMD EPYC).", "PBEsol+U single point with band energies, 2 runs (24 atoms, 144 k-points, spin-polarised): 13 s (bands at 10 k-points) and 24 s (bands at 87 k-points) on 16 vCPUs (AMD EPYC).", "PBEsol+U DFPT Γ-point phonons, permittivity and Born charges with their ground state (24 atoms, 64 k-points, further k-points of its own for the field's response, spin-polarised): 3.0 min on 16 vCPUs (AMD EPYC).", "PBEsol+U DFPT Γ-point phonons with their ground state (24 atoms, 256 k-points, spin-polarised): 8.3 min on 16 vCPUs (AMD EPYC).", "Together these used 13 vCPU-hours."]}}